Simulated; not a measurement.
{"formula": "Te2S3Cl", "space_group": "P-1", "property": "refractive index and optical absorption", "method": {"name": "r²SCAN+rVV10 by independent particles, moved to HSE06's gap, without excitons, local fields, phonons or spin–orbit coupling", "program": "dft", "known_error": "In our tests on 54 crystals with direct gaps over 1.2 eV, it missed the refractive index measured below the gap by 3% on average, while Abbe numbers were about a quarter too high, and absorption near the edge was often only half the measured."}, "notes": ["Local fields would lower the index and the absorption most for light polarised perpendicular to its layers. In our tests on four layered semiconductors, that index less the one within the layers was 0.2 to 0.6 too high, so a large birefringence may be half the real one, and a small one many times too small or of the wrong sign. If p, d or f levels of Te form a band edge, spin–orbit coupling mixes them, which can brighten a weak or forbidden transition, though not one that parity forbids, and can shrink the spread between polarisations.", "The onsets share the error of HSE06's gap. In our tests on 150 semiconductors to which it gave 1 to 4 eV, HSE06 missed the measured gap by 0.3 eV on average, and was up to about 1 eV too narrow in ionic ones.", "Coordinates of k are in the reciprocal axes of the conventional cell.", "The remaining notes are on the crystal's structure and ground state.", "The gap in r²SCAN+rVV10 is typically 20 to 30% too narrow, by our tests."], "values": {"refractive_index_at_long_wavelengths": 3.02, "electronic_permittivity": 9.09, "refractive_index_at_589_nm": 4.26, "refractive_index_at_589_nm_by_polarisation": {"at 26° from a": 3.01, "at 45° from b": 4.15, "at 47° from b": 5.31}, "birefringence_at_long_wavelengths": 0.541, "birefringence_at_589_nm": 2.292, "abbe_number": null, "onset_of_direct_absorption_at_1_per_μm_eV": 1.84, "onset_above_band_gap_eV": 0.15, "onset_of_direct_absorption_at_10_per_μm_eV": 2.12, "direct_absorption_at_589_nm_per_μm": 8.7, "efficiency_of_an_ideal_solar_cell_0.5_μm_thick_by_direct_absorption_percent": 23.4}, "structure": {"cell": {"a": 6.224, "b": 6.98, "c": 8.363, "alpha": 95.57, "beta": 109.83, "gamma": 103.47}, "sites": [["Te", "2i", 0.0606, 0.0841, 0.2219], ["Te", "2i", 0.2865, 0.6575, 0.2242], ["S", "2i", 0.0743, 0.6062, 0.8192], ["S", "2i", 0.2779, 0.1353, 0.0229], ["S", "2i", 0.434, 0.6183, 0.5299], ["Cl", "2i", 0.2823, -0.0038, 0.6365]], "relaxed_in": "r²SCAN+rVV10", "starting_structure": "a calculated one from the Alexandria database"}, "ground_state": {"method": "r²SCAN+rVV10", "program": "dft", "energy_above_hull_meV_per_atom": 32, "magnetic_order": "none"}, "notes_on_the_results": {"notes": ["Every transition is moved up by 0.50 eV, which makes the least direct gap 1.84 eV, as in HSE06. The band gap in HSE06 is 1.69 eV, and without phonons nothing is absorbed between the two.", "The transition across r²SCAN+rVV10's least direct gap, at a point near k = (0.09, −0.16, 0.48), is weak: its Kane energy 2|p|²/m is 0.53 eV, as a mean over polarisations. The first transition at that point whose mean Kane energy is 1 eV or more lies 1.78 eV higher.", "Some polarisation reaches 1 per μm at 1.84 eV, and at 2.13 eV all of them do, a spread of 0.29 eV. The first polarisation lies at 36° from b and the last at 35° from a, 88° apart.", "Up to 9 eV, the mean ε₂, smoothed by 0.1 eV, has peaks of 9.7 at 2.3 eV and 11 at 4.1 eV.", "Light of 589 nm lies above the direct gap, so the index there is the real part of a complex one, which we haven't tested and which can change fast with the wavelength. The mean index doesn't rise from 656 nm to 486, where it is 3.80 and 3.61, so it has no Abbe number.", "Sunlight (AM1.5G) offers 22.7 mA/cm² above the band gap of 1.69 eV, of which a film 500 nm thick on a mirror, with no reflection at its front, absorbs 18.3 by direct transitions. With only the radiative loss of a perfect absorber with that gap, a film's efficiency would be 23.4%."]}, "run_times": {"this_property": ["HSE06 single point with band energies (12 atoms, 60 k-points, bands at 10 k-points): 32 s on 32 vCPUs (Intel Xeon).", "r²SCAN+rVV10 single point with independent-particle optics (12 atoms, 60 k-points, 116 bands, k·p interpolation between the k-points): 28 s on 16 vCPUs (Intel Xeon).", "r²SCAN+rVV10 single point with independent-particle optics (12 atoms, 60 k-points, 1 k-point for the optics, 19 empty bands): 17 s on 16 vCPUs (Intel Xeon).", "Together these used 29 vCPU-minutes."]}}